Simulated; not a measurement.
{"formula": "PuSn3", "space_group": "Pm-3m", "property": "altermagnetism and spin splitting", "method": {"name": "r²SCAN", "program": "dft", "known_error": "Its classing of a given order agreed with a second analysis for all 137 antiferromagnets in our tests, so it is as sure as the calculated order and structure."}, "notes": ["These values belong to the calculated collinear order, which may well not be the real one, and another order would have others.", "The values leave out spin–orbit coupling.", "The remaining notes are on the crystal's structure and ground state.", "A partly filled 5f shell has several states in r²SCAN, and a calculation can end in one that is up to 0.1 eV per atom above the lowest, with another gap and another ranking of the magnetic orders. In our tests, r²SCAN's volumes for metals with moments on plutonium ran from 6% too small to 10% too large.", "The moments on plutonium are the spins alone, without the orbital moment, which opposes the spin and is usually as large or larger. The real moments on plutonium, and their order, may be quite different, and in many such metals they vanish. With five 5f electrons plutonium's real moment is about 1 μB at most, and with six it is zero, so a larger spin here doesn't mean a larger real moment.", "DFT can miss strong correlation in the 5f bands of plutonium, so the real states at the Fermi level may be quite different.", "r²SCAN can give a metal moments that are too large, or that the real one lacks, and can choose the wrong order."], "caution": "The crystal's structure or ground state is in some doubt; see the notes after the results.", "structure": {"cell": {"a": 4.672}, "sites": [["Pu", "1a", 0, 0, 0], ["Sn", "3c", 0, 0.5, 0.5]], "relaxed_in": "r²SCAN", "starting_structure": "a measured one from the Crystallography Open Database"}, "values": {"is_altermagnet": false, "largest_spin_moment_within_a_sphere_μB": 5.26}, "ground_state": {"method": "r²SCAN", "program": "dft", "energy_above_hull_meV_per_atom": 0, "magnetic_order": "antiferromagnetic"}, "notes_on_the_results": {"notes": ["In the calculated order, spins are opposed in 2/3 of the Pu–Pu pairs at 4.67 Å and in 2/3 at 6.61 Å. The real crystal's pattern can be another.", "It isn't an altermagnet, since a translation takes one spin's atoms to the other's, which makes the two spins' bands the same at every k-point. None of the orders that were searched is one.", "The remaining notes are on the crystal's structure and ground state.", "In its magnetic order, a distortion strains the crystal by up to 1.0%, which is averaged out in the structure that is given."]}}